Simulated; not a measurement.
{"formula": "Rb3Sb2Br9", "space_group": "P-3m1", "property": "relaxed structure and ground state", "method": {"name": "optB86b-vdW", "program": "VASP 6.6.1", "in_general": "The crystal is relaxed with density functional theory in VASP, a plane-wave PAW code, using optB86b-vdW, a nonlocal van der Waals functional, with spin. DFT starts from a learned potential's guess (PET-MAD or PET-OMat) where that lies near the starting structure, and from the starting structure too where the guess goes far. A few collinear magnetic orders are tried wherever a moment survives, and the relaxation keeps the starting symmetry unless such an order lowers it. All this is at 0 K, for perfectly ordered crystals, without zero-point energy, spin–orbit coupling or a Hubbard U. VASP gives the energies, forces and stresses, and our own optimiser moves the atoms and the cell, with the stress corrected for the finite cutoff."}, "structure": {"cell": {"a": 7.748, "c": 9.622}, "sites": [["Rb", "1a", 0, 0, 0], ["Rb", "2d", "1/3", "2/3", 0.3329], ["Sb", "2d", "1/3", "2/3", 0.8068], ["Br", "3e", 0.5, 0, 0], ["Br", "6i", 0.1645, 0.8355, 0.6579]], "relaxed_in": "optB86b-vdW", "starting_structure": "a calculated one from the Materials Project", "before_relaxation": {"space_group": "P-3m1", "cell": {"a": 7.853, "c": 9.705}, "sites": [["Rb", "1a", 0, 0, 0], ["Rb", "2d", "1/3", "2/3", 0.3326], ["Sb", "2d", "1/3", "2/3", 0.8093], ["Br", "3e", 0.5, 0, 0], ["Br", "6i", 0.1687, 0.8313, 0.6597]]}}, "values": {"volume_Å3_per_atom": 35.73, "density_g_per_cm3": 4.05, "formation_energy_eV_per_atom": -1.167, "band_gap_eV": 1.76, "least_direct_gap_eV": 1.77, "magnetic_order": "none"}, "notes_on_the_results": {"notes": ["Relaxed Rb₃Sb₂Br₉: space group P-3m1, 14 atoms in the primitive cell, 35.73 Å³ per atom, 4.05 g/cm³", "Neighbours: Rb1 has 12 Br (6 at 3.87 and 6 at 3.96 Å) [RbBr₁₂ cuboctahedron]. Rb2 has 12 Br (3 at 3.86, 6 at 3.88 and 3 at 3.91 Å) [RbBr₁₂ cuboctahedron]. Sb has 6 Br (3 at 2.68 and 3 at 2.91 Å) [SbBr₆ octahedron, angles 84 to 94°]. Br1 has 2 Sb at 2.91 Å (180° apart) and 4 Rb (2 at 3.87 and 2 at 3.91 Å). Br2 has 1 Sb at 2.68 Å and 4 Rb (1 at 3.86, 2 at 3.88 and 1 at 3.96 Å).", "Formation energy: −1.167 eV per atom, from bcc Rb (space group Im-3m), rhombohedral Sb (space group R-3m) and solid Br₂ (space group Cmce).", "Magnetism: no moments survive from a start with parallel spins.", "Band gap (optB86b-vdW): 1.76 eV, indirect, from a point near k = (0.08, 0.08, 0) to Γ. At their nearest, the two edges' k-points lie 0.13 Å⁻¹ apart. The least direct gap is 1.77 eV, at Γ. Here k is in the reciprocal axes of the conventional cell."]}, "run_times": {"this_calculation": ["VASP, optB86b-vdW single point (14 atoms, 18 k-points, spin-polarised, light settings): 1.7 min on 16 vCPUs (AMD EPYC).", "The learned potential PET-OMat, finite-difference Hessian to precondition DFT's relaxation, 2 runs (14 atoms): 10 to 11 s each on 4 vCPUs (AMD EPYC).", "VASP, optB86b-vdW relaxation, 2 runs (14 atoms): 4.3 min (48 k-points, 3 steps) and 4.5 min (18 k-points, 4 steps) on 16 vCPUs (AMD EPYC).", "VASP, optB86b-vdW single point with band energies (14 atoms, 18 k-points, bands at 83 k-points): 7.1 min on 16 vCPUs (AMD EPYC).", "Together these used 4.7 vCPU-hours."]}}